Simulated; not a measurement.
{"formula": "Y2NiZn7", "space_group": "P-4m2", "property": "plasma frequency and Fermi velocity", "method": {"name": "r²SCAN", "program": "The DFT code and BoltzTraP2 26.3.1", "known_error": "In our tests on 28 metals, its plasma frequencies missed the measured ones by 13% in the median and were mostly too high, most of all in the magnets Fe and FeSn, at 1.7 and 2.6 times the measured."}, "notes": ["BoltzTraP2 interpolated the bands from 1887 irreducible k-points. The sums over the Fermi surface are at 300 K, without spin–orbit coupling. The plasma frequency is Drude's, unscreened. All electrons are taken to have one mean free path λ, which isn't calculated. Correlations that make electrons heavier are left out."], "structure": {"cell": {"a": 4.047, "c": 10.498}, "sites": [["Y", "2g", 0, 0.5, 0.2429], ["Ni", "1a", 0, 0, 0], ["Zn", "1b", 0.5, 0.5, 0], ["Zn", "1c", 0.5, 0.5, 0.5], ["Zn", "1d", 0, 0, 0.5], ["Zn", "2g", 0, 0.5, 0.6392], ["Zn", "2g", 0, 0.5, 0.8705]], "relaxed_in": "r²SCAN", "starting_structure": "a calculated one from the Alexandria database"}, "values": {"plasma_frequency_eV": 5.55, "rms_fermi_velocity_1e5_m_per_s": 6.03, "resistivity_times_mean_free_path_1e-16_ohm_m2": 9.96, "lowest_plasma_frequency_eV": 4.41, "highest_plasma_frequency_eV": 6.04, "resistivity_times_mean_free_path_along_best_axis_1e-16_ohm_m2": 8.31, "resistivity_times_mean_free_path_along_worst_axis_1e-16_ohm_m2": 16.6}, "ground_state": {"method": "r²SCAN", "program": "dft", "energy_above_hull_meV_per_atom": 65, "magnetic_order": "none"}, "notes_on_the_results": {"notes": ["The plasma frequency is 6.04 eV in the ab plane and 4.41 along c, with a root mean square of 5.55. On their own k-mesh, these sums have 0.56 states per eV and atom at the Fermi level.", "The resistivity times λ is 8.31 × 10⁻¹⁶ Ω m² in the ab plane and 16.6 along c, with a harmonic mean of 9.96."]}, "run_times": {"this_property": ["r²SCAN single point with band energies (10 atoms, 256 k-points, bands at 50 k-points): 23 s on 4 vCPUs (AMD EPYC).", "r²SCAN single point with band energies, 8 runs (10 atoms, 256 k-points): from 10 s (bands at 126 k-points) to 54 s (bands at 1,887 k-points) on 16 vCPUs (AMD EPYC), summing to 4.0 min.", "BoltzTraP2, band interpolation and Boltzmann transport, 5 runs (10 atoms): from 7 s (9 bands, 50 irreducible k-points) to 40 s (10 bands, 1,887 irreducible k-points) on 4 vCPUs (AMD EPYC), summing to 82 s.", "Together these used 70 vCPU-minutes."]}}